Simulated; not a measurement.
{"formula": "SrMoO3(HAsO4)·H2O", "space_group": "C2/c", "property": "Bader charges", "method": {"name": "r²SCAN, with Bader's analysis of the density", "program": "our DFT code", "known_error": "In our tests on over 100 crystals, our DFT code's and VASP's mean charges of an element differed by 0.01 e in the median, and by about 0.3 e at most, in perchlorates, where our DFT code's match a calculation with all the electrons."}, "notes": ["Sites are numbered by element in the order of the structure's list, and are given only where an element's atoms differ by 0.05 e or more.", "A Bader charge is not an oxidation state: in a salt it's usually smaller, and in an alloy it also counts how the atoms share the space.", "Our own script averages the atoms' charges, and gives any maximum of the density on a bond between two like atoms of a non-metal or metalloid to those atoms.", "The remaining notes are on the crystal's structure and ground state.", "In a wide-gap oxide of Ti, V, Nb, Ta, Mo or W, the gap in r²SCAN is typically 0 to 15% below the measured edge of absorption, by our tests."], "caution": "The crystal's structure or ground state is in some doubt; see the notes after the results.", "values": {"mean_charges_e": {"Sr": 1.72, "Mo": 2.78, "H": 0.62, "As": 2.81, "O": -1.15}, "charges_of_unlike_sites_e": {"O1": -1.02, "O2": -1.24, "O3": -1.23, "O4": -0.99, "O5": -0.98, "O6": -1.23, "O7": -1.23, "O8": -1.23}, "mean_basin_volumes_Å3": {"Sr": 17.4, "Mo": 9.4, "H": 2.2, "As": 7.3, "O": 16.0}}, "structure": {"cell": {"a": 15.667, "b": 9.981, "c": 9.781, "beta": 116.8}, "sites": [["Sr", "8f", 0.0947, 0.2163, 0.1214], ["Mo", "8f", 0.1473, 0.3956, 0.7683], ["H", "8f", 0.0672, 0.1386, 0.6683], ["H", "8f", 0.1187, 0.2668, 0.4558], ["H", "8f", 0.1306, 0.1139, 0.4606], ["As", "8f", 0.2049, 0.0671, 0.8529], ["O", "8f", 0.0594, 0.3093, 0.6111], ["O", "8f", 0.0859, 0.0468, 0.7088], ["O", "8f", 0.0936, 0.1871, 0.3939], ["O", "8f", 0.124, 0.3435, 0.9175], ["O", "8f", 0.113, 0.4376, 0.2421], ["O", "8f", 0.2006, 0.0551, 1.0213], ["O", "8f", 0.2357, 0.2113, 0.8006], ["O", "8f", 0.2562, 0.0721, 0.3267]], "relaxed_in": "r²SCAN", "starting_structure": "a calculated one from the Materials Project"}, "ground_state": {"method": "r²SCAN", "program": "our DFT code", "energy_above_hull_meV_per_atom": 44, "magnetic_order": "none"}, "notes_on_the_results": {"notes": ["The remaining notes are on the crystal's structure and ground state.", "The crystal's relaxation moved far from the starting structure."]}, "run_times": {"this_property": ["Our DFT code, r²SCAN single point with Bader charges (56 atoms, 60 k-points): 35 s on 16 vCPUs (AMD EPYC)."]}}